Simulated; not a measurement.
{"formula": "Mg3In2F8", "space_group": "C2/m", "property": "electric field gradients and quadrupole couplings", "method": {"name": "r²SCAN+rVV10", "program": "dft", "known_error": "In our tests on 74 crystals, 83 quadrupole couplings of various elements lay typically 10% from the measured ones, and within 25% four times in five, though small ones can be far off."}, "notes": ["The gradients are for atoms at rest. Vzz is the tensor's principal value of largest size. A coupling is the size of eQVzz/h, for the isotope's tabulated quadrupole moment Q (Stone, IAEA, INDC(NDS)-0833, 2021). A site's number counts its element's sites in the structure's order.", "Spin–orbit coupling is left out, which can move the gradients at and beside In. In our tests it moved some heavy elements' by next to nothing, and Bi's in Bi₂Se₃ by over half.", "The remaining notes are on the crystal's structure and ground state.", "The gap of a halide in r²SCAN+rVV10 is typically 25 to 35% too narrow, by our tests."], "values": {"sites": {"Mg1": {"Vzz_1e21_V_per_m2": 0.85, "asymmetry": 0.51, "isotope": "25Mg", "quadrupole_coupling_size_MHz": 4.1, "highest_NQR_line_MHz": 1.18}, "Mg2": {"Vzz_1e21_V_per_m2": 0.65, "asymmetry": 0.09, "isotope": "25Mg", "quadrupole_coupling_size_MHz": 3.15, "highest_NQR_line_MHz": 0.943}, "In": {"Vzz_1e21_V_per_m2": -9.28, "asymmetry": 0.14, "Vzz_axis": "at 47° to its shortest bond (to F)", "isotope": "115In", "quadrupole_coupling_size_MHz": 173, "highest_NQR_line_MHz": 28.8}, "F1": {"Vzz_1e21_V_per_m2": -2.36, "asymmetry": 0.27}, "F2": {"Vzz_1e21_V_per_m2": -4.23, "asymmetry": 0.48}, "F3": {"Vzz_1e21_V_per_m2": -4.73, "asymmetry": 0.49}}}, "structure": {"cell": {"a": 14.447, "b": 5.971, "c": 5.167, "beta": 109.3}, "sites": [["Mg", "2a", 0, 0, 0], ["Mg", "4h", 0, 0.2558, 0.5], ["In", "4i", 0.3115, 0, 0.8328], ["F", "4i", 0.071, 0, 0.3971], ["F", "4i", 0.4184, 0, 0.5617], ["F", "8j", 0.076, 0.2389, 0.8963]], "relaxed_in": "r²SCAN+rVV10", "starting_structure": "a calculated one from the Alexandria database"}, "ground_state": {"method": "r²SCAN+rVV10", "program": "dft", "energy_above_hull_meV_per_atom": 83, "magnetic_order": "none"}, "notes_on_the_results": {"notes": ["By Löwdin's projections, In's p orbital along the axis of Vzz holds 0.31 electrons, and the two across it 0.19 each on average. These counts move charge from anions to cations, so they compare only between sites with like neighbours, and to about 0.03 electron. In our tests an imbalance of under 0.2 electron followed the gradient poorly."]}, "run_times": {"this_property": ["r²SCAN+rVV10 single point with electric field gradients (13 atoms, 200 k-points): 11 s on 16 vCPUs (AMD EPYC).", "r²SCAN+rVV10 single point (13 atoms, 200 k-points): 9 s on 16 vCPUs (AMD EPYC).", "Together these used 5.3 vCPU-minutes."]}}